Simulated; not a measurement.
{"series": "F at the O vacancy of amorphous InGaZnO₄ in a stack of amorphous Al₂O₃ on amorphous InGaZnO₄, by its depth at interface 2, amorphous InGaZnO₄ over amorphous Al₂O₃", "what_changes": "its depth, and with it the local bonds and strain, which differ from site to site", "about": "These values are gathered from the members' own records, and the series may have further members that aren't given here. A pair of members is compared in the methods that have both. The methods disagree on it if two put it in opposite orders, each by more than any stated margin, and it's otherwise too close to tell if one is within that margin. Signs are counted likewise. A percentage is null where the mean size is within the margin. Agreement between methods doesn't show that they're right.", "quantities": [{"quantity": "the binding energy against the free atoms or radicals, in eV, with the Fermi level at mid-gap in amorphous InGaZnO₄", "methods_and_checks": ["Plane-wave PAW DFT, with waves that fade out about a cutoff of 510 eV and end at 561, the one k-point (¼, ¼, ¼) and 0.01 eV of Gaussian smearing. The meta-GGA r²SCAN and the screened hybrid HSE06 each relaxed all the atoms, at a fixed lattice. The learned potential PET-MAD proposed the forms. Each defect is in its lowest held charge, and a group such as OH is whole unless a note says otherwise. A layer's band edges are calculated apart, in the same functional on a k-mesh, and lined up by the potential at its inner atoms. They are the bulk material's, and lack a thin layer's confinement, though a monolayer's are those of the lone sheet. A crystal's have r²SCAN's shift from spin–orbit coupling, which nothing else has, and a glass's lie in the tails of its bands. Against 10 measured activation energies of H₂'s reaction with dangling bonds and of the H's loss, with zero-point terms, HSE06 was 0.35 eV off on average (16% of their size). That missed our marks, but beat predicting no change between like cases. The others' mean misses were: HISS 0.36 eV (17%), r²SCAN 0.39 eV (18%). At the Si and Ge of a channel, its barriers counted from H₂ in the gas were on average 0.33 eV too low (21%), and its energies to free an H atom 0.48 eV too high (18%). Some of the measured barriers count from H₂ dissolved in the oxide, which could move that first error by 0.1 eV (6%) either way. Those are all in Si, SiGe, SiC or SiO₂, and no other material's, passivant's or step's energy was checked. r²SCAN's anharmonic X–H stretches were on average 2.6% from 12 measured ones, some of them on free surfaces. That failed our check, as it did no better between like cases than predicting no change. Against 10 measured levels of dangling bonds at Si and SiC under SiO₂, HSE06 was 0.58 eV off on average (28% of the gap). That failed our check, as it did no better between like cases than predicting no change. On Si its +1/0 levels were on average 0.31 eV too low (28%), and its 0/−1 levels 0.13 eV too high (12%). On SiC those of a C adatom over a second-layer C, which may not be the measured centre, were 2.01 eV too high (62%). Against 46 measured levels of main-group defects in bulk crystals, placed in the middle of such stacks' channels, HSE06 gave a value for 43, and was 0.13 eV off on average (7% of the gap). That missed our marks, but beat predicting no change between like cases. Against 24 measured levels of transition metals placed likewise, HSE06 was 0.18 eV off on average (13% of the gap). That passed our check. Against 9 measured levels in insulators, which are less surely assigned, HSE06 gave a value for 7, and was 0.54 eV off on average (8% of the insulator's calculated gap), mostly too low. That missed our marks, but beat predicting no change between like cases. Against 36 measured valence offsets at insulators, HSE06 was 0.73 eV off on average (36% of their size), mostly too low. That missed our marks, but beat predicting no change between like cases. HSE06's isotropic hyperfine couplings were a median of 22% from 9 measured ones. That missed our marks, but beat predicting no change between like cases. For amorphous Al₂O₃ on amorphous InGaZnO₄, the HSE06 barrier for holes from amorphous InGaZnO₄ into amorphous Al₂O₃, as a mean over its interfaces, is 1.21 eV (127%) under one laboratory's measurement, and has the opposite sign, so which side's band edge is the higher is probably wrong here."], "members": [{"member": "at a depth of 0.7 Å (O135, which was bonded to one Al, one Ga and one In)", "note": "At mid-gap HSE06 has the charge +2 when bare, and +1 with the passivant.", "HSE06": 4.72, "HISS": 4.78, "r²SCAN": 5.47}, {"member": "at a depth of 1.6 Å (O109, which was bonded to two In and two Zn)", "note": "At mid-gap HSE06 has the charge +2 when bare, and +1 with the passivant. Bare: In HSE06's charge +2 and +1 the stack has rebonded well beyond the defect, and an atom over 5 Å away has moved by over 1 Å. Its energy and levels include that rearrangement.", "HSE06": 3.76, "HISS": 3.86, "r²SCAN": 4.42}, {"member": "at a depth of 2.5 Å (O76, which was bonded to two In, one Ga and one Zn)", "note": "At mid-gap HSE06 has the charge +2 when bare, and +1 with the passivant. Bare: In r²SCAN charge +2 lies 2.48 eV lower, by its relaxation alone, once the defect has moved to a site nearby, which isn't counted here. Bare: In r²SCAN charge +1 lies 0.47 eV lower, by its relaxation alone, once the defect has moved to a site nearby, which isn't counted here. Bare: In charge +1 the atoms ended in different forms in HSE06 and r²SCAN, so part of their difference is one of structure. ", "HSE06": 4.24, "HISS": 4.19, "r²SCAN": 4.9}, {"member": "at a depth of 6.6 Å (O95, which was bonded to two Ga, one In and one Zn)", "note": "At mid-gap HSE06 has the charge +2 when bare, and +1 with the passivant. Bare: In HSE06 these atoms have left their sites in the clean stack, by up to 1.8 Å: in charge +1, Zn60 and O242; in charge 0, Zn60, O140 and O242. The energies and levels of such a charge include that rearrangement.", "HSE06": 3.64, "HISS": 3.76, "r²SCAN": 4.26}], "agreement": {"margin": 0.05, "all methods": {"on_each_member's_sign": {"agree": 4, "disagree": 0}, "on_each_pair's_order": {"agree": 6, "disagree": 0}}, "HISS against HSE06": {"on_each_member's_sign": {"agree": 4, "disagree": 0}, "on_each_pair's_order": {"agree": 6, "disagree": 0}, "mean_difference": 0.0575, "mean_absolute_difference_as_percent_of_the_mean_size": 2.0, "mean_absolute_difference_in_changes_between_members_as_percent_of_their_mean_size": 14.8}, "r²SCAN against HSE06": {"on_each_member's_sign": {"agree": 4, "disagree": 0}, "on_each_pair's_order": {"agree": 6, "disagree": 0}, "mean_difference": 0.672, "mean_absolute_difference_as_percent_of_the_mean_size": 16.4, "mean_absolute_difference_in_changes_between_members_as_percent_of_their_mean_size": 10.5}}}, {"quantity": "the energy that passivation takes up, in eV, with atoms exchanged with their elements and the Fermi level at mid-gap in amorphous InGaZnO₄", "methods_and_checks": ["Plane-wave PAW DFT, with waves that fade out about a cutoff of 510 eV and end at 561, the one k-point (¼, ¼, ¼) and 0.01 eV of Gaussian smearing. The meta-GGA r²SCAN and the screened hybrid HSE06 each relaxed all the atoms, at a fixed lattice. The learned potential PET-MAD proposed the forms. Each defect is in its lowest held charge, and a group such as OH is whole unless a note says otherwise. A layer's band edges are calculated apart, in the same functional on a k-mesh, and lined up by the potential at its inner atoms. They are the bulk material's, and lack a thin layer's confinement, though a monolayer's are those of the lone sheet. A crystal's have r²SCAN's shift from spin–orbit coupling, which nothing else has, and a glass's lie in the tails of its bands. Against 10 measured activation energies of H₂'s reaction with dangling bonds and of the H's loss, with zero-point terms, HSE06 was 0.35 eV off on average (16% of their size). That missed our marks, but beat predicting no change between like cases. The others' mean misses were: HISS 0.36 eV (17%), r²SCAN 0.39 eV (18%). At the Si and Ge of a channel, its barriers counted from H₂ in the gas were on average 0.33 eV too low (21%), and its energies to free an H atom 0.48 eV too high (18%). Some of the measured barriers count from H₂ dissolved in the oxide, which could move that first error by 0.1 eV (6%) either way. Those are all in Si, SiGe, SiC or SiO₂, and no other material's, passivant's or step's energy was checked. r²SCAN's anharmonic X–H stretches were on average 2.6% from 12 measured ones, some of them on free surfaces. That failed our check, as it did no better between like cases than predicting no change. Against 10 measured levels of dangling bonds at Si and SiC under SiO₂, HSE06 was 0.58 eV off on average (28% of the gap). That failed our check, as it did no better between like cases than predicting no change. On Si its +1/0 levels were on average 0.31 eV too low (28%), and its 0/−1 levels 0.13 eV too high (12%). On SiC those of a C adatom over a second-layer C, which may not be the measured centre, were 2.01 eV too high (62%). Against 46 measured levels of main-group defects in bulk crystals, placed in the middle of such stacks' channels, HSE06 gave a value for 43, and was 0.13 eV off on average (7% of the gap). That missed our marks, but beat predicting no change between like cases. Against 24 measured levels of transition metals placed likewise, HSE06 was 0.18 eV off on average (13% of the gap). That passed our check. Against 9 measured levels in insulators, which are less surely assigned, HSE06 gave a value for 7, and was 0.54 eV off on average (8% of the insulator's calculated gap), mostly too low. That missed our marks, but beat predicting no change between like cases. Against 36 measured valence offsets at insulators, HSE06 was 0.73 eV off on average (36% of their size), mostly too low. That missed our marks, but beat predicting no change between like cases. HSE06's isotropic hyperfine couplings were a median of 22% from 9 measured ones. That missed our marks, but beat predicting no change between like cases. For amorphous Al₂O₃ on amorphous InGaZnO₄, the HSE06 barrier for holes from amorphous InGaZnO₄ into amorphous Al₂O₃, as a mean over its interfaces, is 1.21 eV (127%) under one laboratory's measurement, and has the opposite sign, so which side's band edge is the higher is probably wrong here."], "members": [{"member": "at a depth of 0.7 Å (O135, which was bonded to one Al, one Ga and one In)", "note": "At mid-gap HSE06 has the charge +2 when bare, and +1 with the passivant.", "HSE06": -3.95, "HISS": -4.13, "r²SCAN": -4.61}, {"member": "at a depth of 1.6 Å (O109, which was bonded to two In and two Zn)", "note": "At mid-gap HSE06 has the charge +2 when bare, and +1 with the passivant. Bare: In HSE06's charge +2 and +1 the stack has rebonded well beyond the defect, and an atom over 5 Å away has moved by over 1 Å. Its energy and levels include that rearrangement.", "HSE06": -2.99, "HISS": -3.21, "r²SCAN": -3.56}, {"member": "at a depth of 2.5 Å (O76, which was bonded to two In, one Ga and one Zn)", "note": "At mid-gap HSE06 has the charge +2 when bare, and +1 with the passivant. Bare: In r²SCAN charge +2 lies 2.48 eV lower, by its relaxation alone, once the defect has moved to a site nearby, which isn't counted here. Bare: In r²SCAN charge +1 lies 0.47 eV lower, by its relaxation alone, once the defect has moved to a site nearby, which isn't counted here. Bare: In charge +1 the atoms ended in different forms in HSE06 and r²SCAN, so part of their difference is one of structure. ", "HSE06": -3.46, "HISS": -3.55, "r²SCAN": -4.05}, {"member": "at a depth of 6.6 Å (O95, which was bonded to two Ga, one In and one Zn)", "note": "At mid-gap HSE06 has the charge +2 when bare, and +1 with the passivant. Bare: In HSE06 these atoms have left their sites in the clean stack, by up to 1.8 Å: in charge +1, Zn60 and O242; in charge 0, Zn60, O140 and O242. The energies and levels of such a charge include that rearrangement.", "HSE06": -2.87, "HISS": -3.11, "r²SCAN": -3.41}], "agreement": {"margin": 0.05, "all methods": {"on_each_member's_sign": {"agree": 4, "disagree": 0}, "on_each_pair's_order": {"agree": 6, "disagree": 0}}, "HISS against HSE06": {"on_each_member's_sign": {"agree": 4, "disagree": 0}, "on_each_pair's_order": {"agree": 6, "disagree": 0}, "mean_difference": -0.182, "mean_absolute_difference_as_percent_of_the_mean_size": 5.5, "mean_absolute_difference_in_changes_between_members_as_percent_of_their_mean_size": 13.2}, "r²SCAN against HSE06": {"on_each_member's_sign": {"agree": 4, "disagree": 0}, "on_each_pair's_order": {"agree": 6, "disagree": 0}, "mean_difference": -0.59, "mean_absolute_difference_as_percent_of_the_mean_size": 17.8, "mean_absolute_difference_in_changes_between_members_as_percent_of_their_mean_size": 10.2}}}]}